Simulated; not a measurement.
{"formula": "Sr2ZnN2", "space_group": "I4/mmm", "property": "barrier to an ion's migration", "of": {"ion": "N", "charge": -3, "mechanism": "vacancy", "path": "the easiest"}, "method": {"name": "r²SCAN in a supercell, on paths from nudged elastic bands in the learned potential PET-MAD", "program": "The DFT code, with UPET 0.3.1 and ASE 3.30 for the paths", "known_error": "Ions with a charge of over 2, whose supercells err more, weren't tested against measurements, but plain r²SCAN missed 15 measured barriers of other vacancies by 0.12 eV on average."}, "notes": ["Within one search, any second potential only recalculates the energies, with no atom moved, and its figures aren't given here.", "The remaining notes are on the crystal's structure and ground state.", "The gap in r²SCAN is typically 20 to 30% too narrow, by our tests."], "caution": "Some of these results are doubtful; see the notes after them.", "values": {"barrier_eV": null}, "structure": {"cell": {"a": 3.853, "c": 12.773}, "sites": [["Sr", "4e", 0, 0, 0.3415], ["Zn", "2a", 0, 0, 0], ["N", "4e", 0, 0, 0.1425]], "relaxed_in": "r²SCAN", "starting_structure": "a measured one from the Crystallography Open Database"}, "ground_state": {"method": "r²SCAN", "program": "dft", "energy_above_hull_meV_per_atom": 0, "magnetic_order": "none"}, "notes_on_the_results": {"notes": ["No barrier is given, since with the charge of N as a simple ion, the vacancy's supercell has no gap left, so either that isn't its charge or the supercell is too small.", "The search ran in the learned potential PET-MAD, in a supercell of 45 atoms that repeats every 10.4 Å, with the crystal's lattice held. The vacancy is made by removing N³⁻, against a uniform background charge. A real vacancy may take a lower charge than that.", "Energies are counted from the vacancy's lowest form, and the potential's values, in the same supercell, are in brackets. Those values and all of the potential's other figures below come from structures that the potential relaxed and DFT didn't. The hop calculated in r²SCAN is one of 3.85 Å along a, with its saddle at 0.56 eV (1.55).", "The potential's own energies, on structures that it relaxed and DFT didn't, give 1.55 eV in this supercell. Taken as they stand, DFT's give a path in the ab plane at 0.56 eV. That figure fails a check, so it may be far off, and doesn't count as a value.", "The potential's own figures are also in doubt, since the top of a hop that may decide the barrier changes from 1.55 to 1.08 eV between supercells of 45 and 270 atoms."]}, "run_times": {"this_property": ["The learned potential PET-MAD, relaxations and nudged elastic bands for a vacancy's hops, then single points of the smaller cell in PET-OMat (44 atoms, at least 5 paths, minima and saddles relaxed again with 269 atoms): 11 min on 16 vCPUs (AMD EPYC).", "The learned potential PET-MAD, finite-difference Hessian to precondition DFT's steps, 2 runs (44 atoms): 30 s each on 4 vCPUs (AMD EPYC).", "r²SCAN single point, 8 runs (44 atoms, 1 k-point, charged cell): 10 to 25 s each on 4 vCPUs (Intel Xeon), summing to 2.5 min.", "Together these used 3.2 vCPU-hours."]}}